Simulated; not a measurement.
{"formula": "Rh2Zn", "space_group": "Cm", "property": "electric field gradients and quadrupole couplings", "method": {"name": "r²SCAN", "program": "dft", "known_error": "In our tests on 74 crystals, 83 quadrupole couplings of various elements lay typically 10% from the measured ones, and within 25% four times in five, though small ones can be far off."}, "notes": ["The gradients are for atoms at rest. Vzz is the tensor's principal value of largest size. A coupling is the size of eQVzz/h, for the isotope's tabulated quadrupole moment Q (Stone, IAEA, INDC(NDS)-0833, 2021). A site's number counts its element's sites in the structure's order."], "caution": "Some of these results are doubtful; see the notes after them.", "structure": {"cell": {"a": 9.682, "b": 2.735, "c": 6.353, "beta": 103.4}, "sites": [["Rh", "2a", 0, 0, 0], ["Rh", "2a", 0.0636, 0, 0.6103], ["Rh", "2a", 0.3401, 0, 0.6669], ["Rh", "2a", 0.6772, 0, 0.3266], ["Zn", "2a", 0.4, 0, 0.283], ["Zn", "2a", 0.721, 0, 0.9368]], "relaxed_in": "r²SCAN", "starting_structure": "a calculated one from the Alexandria database"}, "values": {"sites": {"Rh1": {"Vzz_1e21_V_per_m2": -4.06, "asymmetry": 0.9}, "Rh2": {"Vzz_1e21_V_per_m2": 4.64, "asymmetry": 0.52}, "Rh3": {"Vzz_1e21_V_per_m2": -3.51, "asymmetry": 0.36}, "Rh4": {"Vzz_1e21_V_per_m2": 3.51, "asymmetry": 0.18}, "Zn1": {"Vzz_1e21_V_per_m2": -3.77, "asymmetry": 0.26, "Vzz_axis": "at 39° to its shortest bond (to Rh)", "isotope": "67Zn", "quadrupole_coupling_size_MHz": 11.1, "highest_NQR_line_MHz": 3.29}, "Zn2": {"Vzz_1e21_V_per_m2": 4.11, "asymmetry": 0.97, "Vzz_axis": "along b (towards a neighbouring Zn)", "isotope": "67Zn", "quadrupole_coupling_size_MHz": 12.1, "highest_NQR_line_MHz": 3.23}}}, "ground_state": {"method": "r²SCAN", "program": "dft", "energy_above_hull_meV_per_atom": 78, "magnetic_order": "none"}, "notes_on_the_results": {"notes": ["At Rh1, Rh2, Rh3 and Rh4, a coarser mesh of k-points may change the gradient by up to a quarter, or by 0.04 × 10²¹ V/m² where it is small.", "Where the asymmetry is near 1, Vzz's sign and axis say little."]}, "run_times": {"this_property": ["r²SCAN single point with electric field gradients, 2 runs (6 atoms): 34 s (2,450 k-points) and 61 s (5,400 k-points) on 16 vCPUs (AMD EPYC)."]}}